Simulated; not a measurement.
{"formula": "Sc2ON", "space_group": "C2/c", "property": "band gap", "method": {"name": "HSE06, without phonons or spin–orbit coupling", "program": "dft", "known_error": "In our tests HSE06 closed several narrow gaps, of up to 0.3 eV, and an optical one of 0.75 eV. A zero can also be false where the real crystal has a lower symmetry."}, "notes": ["The calculation keeps the crystal's symmetry, so it could miss a gap that needs orbitals or charges to order, or atoms to pair."], "values": {"band_gap_eV": 0.0}, "structure": {"cell": {"a": 6.32, "b": 12.624, "c": 5.473, "beta": 125.14}, "sites": [["Sc", "8f", 0.2375, 0.0625, 0.2398], ["Sc", "8f", 0.2446, 0.1876, 0.7394], ["O", "4e", 0, 0.4378, 0.25], ["O", "4e", 0, 0.6872, 0.25], ["N", "4e", 0, 0.188, 0.25], ["N", "4e", 0, 0.9371, 0.25]], "relaxed_in": "r²SCAN", "starting_structure": "a calculated one from the Alexandria database"}, "ground_state": {"method": "r²SCAN", "program": "dft", "energy_above_hull_meV_per_atom": 0, "band_gap_eV": 0.0, "magnetic_order": "none"}, "run_times": {"this_property": ["HSE06 single point with band energies (16 atoms, 90 k-points, bands at 11 k-points): 26 s on 16 vCPUs (AMD EPYC)."]}}